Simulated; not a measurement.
{"material": "amorphous SiO₂/largely crystalline HfO₂ with an oxide layer of 50% Nb and 50% W", "family": "dipole layers between amorphous silica and largely crystalline hafnia", "design": {"dopant": "W", "codopant": "Nb", "share": 50}, "added_cations_1e14_per_cm2": {"Nb": 3.63, "W": 3.63}, "method": "Learned potentials made this structure. NEP89 quenched the two films, and PET-MAD relaxed them, and then, with every mass set to 25 u, melted the middle of the stack at 5000 K, held it at 3200 K for 4.5 ps, cooled it to 1400 K in 9 ps and then to 100 K, and relaxed it. r²SCAN at 500 eV (PAW, Γ point, dipole correction) then relaxed it for up to 12 steps, towards 0.12 eV/Å. Atoms tagged 0 stayed where the potentials put them, and those tagged 2 moved as one body. The undoped stacks' and crystalline oxides' values were calculated beforehand in the DFT code, with the same PAW files. A threshold shift is the vacuum step of a blank, which is the same stack with a layer of HfO₂, less this stack's.", "check_against_measurements": "This method missed its check: for six elements, differences between mean shifts were 0.32 V off, where 0.25 was allowed and predicting no change gives 0.44. That supports a large change's direction, and not its size. The other quantities are unchecked. No measured shift was compared for Nb. No measured shift was compared for W.", "limits": "There is no silicon channel, gate metal or fixed charge, and the layer was put at the interface by hand. The potentials have no explicit long-range electrostatics. PET-MAD's energies favour large dipoles more than r²SCAN's do, so it probably exaggerates differences between layers. The slab's free faces can set its gap. The melt's height is fixed by an assumed volume for each oxide, which the added thickness mostly repeats.", "note": "This is one small glass. Its step scatters from glass to glass by 0.6 to 1.2 V, depending on the layer, so only the mean of many is a prediction. A state's shares are as the DFT code divides it among the atoms, and another division would give other shares.", "zero_of_the_shifts": "The blank only adds HfO₂ to HfO₂, which should shift nothing, yet its vacuum step lies 0.26 ± 0.05 V from that of the stack with no layer, for an unknown cause. So the zero of these shifts is unsure by about that much, and those from the blank were mostly more negative than the measured ones. This layer's mean shift is negative from the blank and positive from the stack with no layer, so the calculation doesn't show which way it moves a threshold.", "threshold_shift_of_all_cells_V": {"mean": -0.251, "standard_error": 0.067, "cells": 125, "mean_from_the_stack_with_no_layer": 0.015}, "r2SCAN": {"vacuum_step_hafnia_less_silica_eV": -1.614, "slab_gap_eV": 3.071, "highest_filled_state_shares": {"O": 0.96, "Si": 0.0, "Hf": 0.03, "W": 0.01, "Nb": 0.0}, "lowest_empty_state_shares": {"O": 0.34, "Si": 0.0, "Hf": 0.03, "W": 0.24, "Nb": 0.39}, "threshold_shift_V": 0.021, "largest_force_left_eV_per_angstrom": 0.725, "dopants": {"Nb": {"effective_coordination_number": 4.98, "oxygen_bond_angstrom": 1.939, "share_of_its_oxygens_on_Si": 0.05, "share_of_its_oxygens_on_Hf": 0.75}, "W": {"effective_coordination_number": 4.27, "oxygen_bond_angstrom": 1.826, "share_of_its_oxygens_on_Si": 0.11, "share_of_its_oxygens_on_Hf": 0.61}}, "Si_O_Si_bridges": 46, "oxygens_on_one_Si": 4, "O_O_bonds": 0}, "structure_from_the_learned_potentials": {"cell_angstrom": [10.5, 10.5, 30.0], "elements": "O O O Si O Si O Si O O O Si Si O Si O Si O O Si O O O Si Si O O O Si Si O Si O Si O Si O Si O Si O O Si O Si O O O O Si O O O O O O O O O O Si O Si O Si O O O O O Si O O O O O Hf O Hf Hf Hf Hf O O O O Hf O O Hf O O Hf O O Hf O O Hf O O O Hf O O O O Hf O Hf Hf O O O Hf O Hf O Hf O Hf O O Hf O O O O O O O O O O Hf Hf O Hf O Hf O O Hf O O O O O W O O Nb O O W O O O O W O W O O O Nb Nb O O O O Nb O O", "tags": "000101100101110000010110110111000110101010011011010010101100001101010001111121112211212122222212221121112121221222111212111222212112112122122112111111111111111111111111111111", "positions_angstrom": [[5.747, 2.725, 7.61], [1.735, 3.892, 5.642], [0.318, 4.396, 7.788], [6.278, 3.061, 9.112], [6.294, 5.914, 7.471], [4.639, 3.28, 11.611], [1.439, 3.872, 10.095], [0.259, 4.372, 6.161], [9.318, 0.576, 5.38], [8.127, 5.841, 12.592], [5.131, 6.697, 5.375], [9.676, 8.894, 11.002], [0.503, 4.948, 9.325], [0.613, 2.039, 11.909], [8.843, 1.992, 6.04], [10.344, 5.91, 5.758], [7.461, 5.685, 8.573], [9.013, 8.357, 6.02], [1.593, 8.544, 7.744], [6.659, 8.994, 11.107], [6.5, 4.325, 5.42], [5.558, 8.806, 9.92], [9.995, 10.101, 12.069], [5.953, 2.95, 6.022], [1.509, 8.016, 9.255], [8.155, 9.115, 10.449], [3.918, 0.04, 8.607], [9.682, 5.014, 10.31], [7.643, 7.195, 13.431], [4.221, 8.929, 9.003], [9.634, 3.344, 5.55], [9.035, 6.769, 6.222], [1.346, 0.962, 8.413], [1.744, 3.137, 11.51], [5.824, 2.381, 12.245], [6.416, 5.857, 5.841], [0.392, 8.944, 9.948], [2.049, 9.017, 6.262], [6.8, 1.741, 9.89], [10.226, 0.905, 8.443], [7.499, 6.373, 10.052], [4.352, 7.884, 7.714], [3.193, 3.701, 6.37], [1.179, 6.429, 9.292], [8.749, 6.089, 11.102], [0.735, 9.336, 5.404], [2.971, 8.356, 9.885], [9.181, 1.29, 15.061], [9.304, 1.963, 7.609], [6.891, 1.432, 11.496], [8.743, 6.346, 7.795], [9.842, 10.011, 7.717], [1.823, 4.148, 12.76], [4.4, 3.028, 5.457], [6.392, 10.434, 11.801], [3.531, 5.275, 6.851], [5.172, 3.758, 10.124], [3.236, 2.479, 11.366], [7.236, 1.981, 5.705], [2.794, 10.474, 6.369], [9.833, 9.723, 6.116], [7.792, 6.409, 5.267], [9.837, 1.142, 11.536], [8.4, 1.708, 12.043], [3.943, 6.858, 6.477], [9.725, 1.063, 9.938], [7.516, 4.09, 8.89], [9.713, 7.349, 11.438], [2.828, 7.73, 5.664], [3.059, 2.506, 7.492], [2.815, 0.906, 7.722], [6.615, 7.924, 12.347], [0.488, 7.955, 18.919], [2.523, 10.278, 17.602], [6.834, 2.488, 16.093], [9.205, 7.943, 21.017], [0.47, 5.551, 24.303], [9.404, 5.355, 20.97], [7.599, 6.432, 20.555], [9.176, 9.088, 18.795], [2.221, 8.216, 23.198], [7.469, 5.552, 24.303], [8.189, 7.199, 18.796], [0.678, 2.788, 19.168], [7.47, 6.804, 22.719], [5.653, 2.802, 21.181], [9.219, 8.215, 23.201], [8.775, 8.296, 13.839], [7.467, 4.08, 22.915], [5.716, 2.964, 23.205], [0.468, 9.33, 22.915], [9.218, 4.404, 24.73], [7.47, 0.3, 24.309], [7.467, 1.554, 22.727], [4.829, 0.711, 16.58], [0.469, 0.299, 24.309], [5.724, 9.652, 24.73], [2.219, 4.402, 24.733], [0.715, 1.404, 20.639], [2.312, 2.831, 21.08], [7.472, 9.333, 22.912], [2.173, 8.007, 21.051], [7.096, 1.296, 20.533], [2.503, 0.283, 20.525], [5.714, 1.596, 24.681], [8.702, 2.537, 18.047], [2.217, 6.844, 24.671], [0.359, 6.728, 20.556], [5.719, 6.847, 24.673], [3.968, 5.552, 24.301], [8.874, 9.671, 15.243], [3.966, 4.079, 22.913], [9.217, 9.651, 24.733], [9.22, 1.594, 24.681], [3.98, 6.192, 17.308], [7.408, 4.611, 19.6], [2.058, 9.239, 19.239], [2.216, 1.592, 24.684], [3.055, 1.586, 16.988], [5.716, 4.406, 24.727], [4.112, 1.63, 20.593], [3.993, 5.178, 19.313], [8.272, 8.652, 16.836], [2.217, 2.962, 23.208], [0.469, 6.803, 22.718], [3.969, 6.804, 22.718], [2.221, 9.65, 24.728], [9.714, 6.523, 16.368], [9.221, 6.845, 24.675], [6.289, 2.119, 18.821], [3.349, 2.442, 18.758], [0.469, 1.552, 22.726], [7.819, 4.877, 17.09], [4.236, 8.232, 16.109], [9.217, 2.964, 23.207], [3.839, 6.73, 20.565], [3.966, 1.553, 22.726], [5.722, 8.216, 23.199], [5.142, 4.261, 17.249], [3.971, 0.299, 24.308], [3.974, 9.332, 22.914], [9.223, 2.45, 20.944], [9.3, 3.919, 19.517], [0.469, 4.079, 22.916], [8.01, 10.266, 19.763], [2.184, 7.601, 13.85], [10.18, 3.772, 16.456], [0.548, 9.239, 15.337], [9.833, 1.86, 16.629], [9.598, 0.15, 17.298], [2.03, 5.445, 20.758], [0.595, 5.406, 16.627], [5.457, 0.22, 20.672], [5.904, 6.796, 17.458], [6.667, 3.395, 17.531], [2.393, 4.664, 17.49], [0.216, 10.292, 19.659], [4.341, 4.363, 12.809], [3.955, 5.573, 15.246], [3.054, 4.387, 14.25], [3.291, 10.018, 14.574], [2.195, 8.517, 15.271], [3.241, 2.872, 15.146], [7.067, 6.756, 14.898], [5.749, 7.272, 20.891], [7.603, 6.72, 16.782], [5.002, 9.803, 15.443], [0.359, 5.239, 18.823], [1.45, 5.056, 14.967], [3.47, 7.69, 18.818], [2.04, 7.114, 16.547], [2.197, 4.156, 19.35], [6.773, 9.867, 14.911], [1.112, 1.696, 16.444]]}, "structure_after_r2SCAN": {"cell_angstrom": [10.5, 10.5, 30.0], "elements": "O O O Si O Si O Si O O O Si Si O Si O Si O O Si O O O Si Si O O O Si Si O Si O Si O Si O Si O Si O O Si O Si O O O O Si O O O O O O O O O O Si O Si O Si O O O O O Si O O O O O Hf O Hf Hf Hf Hf O O O O Hf O O Hf O O Hf O O Hf O O Hf O O O Hf O O O O Hf O Hf Hf O O O Hf O Hf O Hf O Hf O O Hf O O O O O O O O O O Hf Hf O Hf O Hf O O Hf O O O O O W O O Nb O O W O O O O W O W O O O Nb Nb O O O O Nb O O", "tags": "000101100101110000010110110111000110101010011011010010101100001101010001111121112211212122222212221121112121221222111212111222212112112122122112111111111111111111111111111111", "positions_angstrom": [[5.747, 2.725, 7.61], [1.735, 3.892, 5.642], [0.318, 4.396, 7.788], [6.278, 3.065, 9.1], [6.294, 5.914, 7.471], [4.608, 3.255, 11.551], [1.422, 3.778, 9.974], [0.259, 4.372, 6.161], [9.318, 0.576, 5.38], [8.046, 5.834, 12.538], [5.131, 6.697, 5.375], [9.675, 8.863, 11.002], [0.507, 4.937, 9.31], [0.629, 1.964, 11.858], [8.843, 1.992, 6.04], [10.344, 5.91, 5.758], [7.461, 5.685, 8.573], [9.013, 8.357, 6.02], [1.593, 8.544, 7.744], [6.65, 9.003, 11.008], [6.5, 4.325, 5.42], [5.591, 8.853, 9.804], [9.941, 10.08, 12.076], [5.953, 2.95, 6.022], [1.521, 8.006, 9.258], [8.169, 9.077, 10.412], [3.918, 0.04, 8.607], [9.699, 4.994, 10.312], [7.435, 7.188, 13.272], [4.214, 8.937, 8.975], [9.634, 3.344, 5.55], [9.035, 6.769, 6.222], [1.346, 0.962, 8.413], [1.72, 3.062, 11.382], [5.793, 2.374, 12.208], [6.416, 5.857, 5.841], [0.41, 8.929, 9.969], [2.049, 9.017, 6.262], [6.798, 1.745, 9.867], [10.226, 0.905, 8.443], [7.511, 6.375, 10.037], [4.352, 7.884, 7.714], [3.193, 3.701, 6.37], [1.193, 6.415, 9.299], [8.752, 6.07, 11.086], [0.735, 9.336, 5.404], [2.987, 8.345, 9.876], [8.905, 1.401, 14.786], [9.304, 1.963, 7.609], [6.882, 1.439, 11.469], [8.743, 6.346, 7.795], [9.842, 10.011, 7.717], [1.727, 4.174, 12.538], [4.4, 3.028, 5.457], [6.419, 10.427, 11.743], [3.531, 5.275, 6.851], [5.153, 3.757, 10.085], [3.22, 2.424, 11.306], [7.236, 1.981, 5.705], [2.794, 10.474, 6.369], [9.833, 9.723, 6.116], [7.792, 6.409, 5.267], [9.81, 1.112, 11.519], [8.389, 1.724, 12.013], [3.943, 6.858, 6.477], [9.697, 1.026, 9.927], [7.516, 4.09, 8.89], [9.716, 7.32, 11.441], [2.828, 7.73, 5.664], [3.059, 2.506, 7.492], [2.815, 0.906, 7.722], [6.446, 7.87, 12.156], [0.12, 7.949, 18.564], [2.106, 10.106, 17.179], [6.304, 2.552, 15.703], [8.822, 7.958, 20.655], [0.068, 5.534, 23.925], [9.007, 5.356, 20.609], [7.199, 6.428, 20.196], [8.81, 9.112, 18.498], [1.819, 8.199, 22.82], [7.066, 5.535, 23.925], [7.912, 7.173, 18.472], [0.261, 2.783, 18.753], [7.068, 6.787, 22.341], [5.236, 2.81, 20.807], [8.817, 8.198, 22.823], [8.513, 8.33, 13.674], [7.065, 4.063, 22.537], [5.314, 2.947, 22.827], [0.066, 9.313, 22.537], [8.815, 4.387, 24.352], [7.068, 0.282, 23.931], [7.065, 1.536, 22.349], [4.662, 0.562, 16.758], [0.067, 0.282, 23.931], [5.321, 9.635, 24.352], [1.817, 4.385, 24.354], [0.316, 1.432, 20.254], [1.91, 2.836, 20.68], [7.07, 9.316, 22.534], [1.772, 7.982, 20.69], [6.698, 1.325, 20.166], [2.118, 0.306, 20.114], [5.312, 1.579, 24.303], [8.307, 2.622, 17.622], [1.815, 6.827, 24.292], [-0.037, 6.717, 20.191], [5.317, 6.83, 24.294], [3.566, 5.535, 23.923], [8.577, 9.765, 15.01], [3.563, 4.061, 22.534], [8.815, 9.634, 24.355], [8.818, 1.577, 24.303], [3.69, 6.307, 16.978], [7.017, 4.638, 19.232], [1.674, 9.209, 18.92], [1.814, 1.575, 24.305], [2.782, 1.428, 16.554], [5.314, 4.389, 24.349], [3.714, 1.655, 20.178], [3.636, 5.111, 19.045], [7.927, 8.712, 16.568], [1.815, 2.944, 22.83], [0.066, 6.786, 22.339], [3.567, 6.787, 22.339], [1.819, 9.633, 24.35], [9.373, 6.577, 16.038], [8.819, 6.828, 24.297], [5.948, 2.199, 18.463], [2.934, 2.42, 18.308], [0.066, 1.535, 22.348], [7.49, 4.895, 16.727], [3.99, 8.316, 15.861], [8.815, 2.947, 22.828], [3.459, 6.688, 20.225], [3.564, 1.536, 22.347], [5.32, 8.199, 22.82], [4.797, 4.394, 16.944], [3.569, 0.282, 23.93], [3.571, 9.315, 22.536], [8.831, 2.464, 20.552], [8.913, 3.959, 19.141], [0.067, 4.062, 22.537], [7.624, 10.292, 19.423], [2.126, 8.169, 13.626], [9.931, 3.836, 16.109], [0.204, 9.394, 15.114], [9.563, 1.936, 16.346], [9.258, 0.237, 17.022], [1.618, 5.421, 20.393], [0.296, 5.498, 16.244], [5.058, 0.25, 20.244], [5.598, 6.857, 17.245], [6.286, 3.455, 17.157], [2.07, 4.836, 17.155], [-0.155, 10.276, 19.346], [4.253, 4.367, 12.697], [3.712, 5.768, 14.926], [2.883, 4.463, 14.032], [3.041, 10.512, 14.796], [1.894, 8.813, 15.193], [3.05, 2.972, 14.978], [6.728, 6.793, 14.678], [5.358, 7.279, 20.539], [7.288, 6.761, 16.533], [4.825, 9.908, 15.394], [-0.007, 5.243, 18.459], [1.23, 5.194, 14.632], [3.121, 7.689, 18.51], [1.706, 7.261, 16.234], [1.819, 4.175, 18.948], [6.532, 10.061, 14.699], [0.843, 1.714, 16.144]]}, "run_times": ["melt and quench of 2 cells with the learned potential PET-MAD, 64 runs (174 atoms): 2,181 to 5,642 s each on 4 vCPUs (AMD EPYC, Intel Xeon).", "r²SCAN relaxation, 128 runs (174 atoms): 111 to 949 s each on 16 vCPUs (AMD EPYC, Intel Xeon).", "HSE06 single point, 4 runs (174 atoms): 442 to 530 s each on 16 vCPUs (AMD EPYC)."]}